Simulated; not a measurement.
{"formula": "AgIrTe4", "space_group": "P2/m", "property": "orbital make-up of the electronic states", "method": {"name": "r²SCAN+rVV10, with Löwdin's projections of the states", "program": "our DFT code", "known_error": "In our tests on 61 crystals, our DFT code and VASP agreed within 0.05 eV on a centre and 1 point on a share nine times in ten, but another choice of orbitals often changes a share by 10 to 60% of itself, and typically moves a centre by 0.1 eV, or by 0.3 for an early metal's d and 0.7 for a metal's p."}, "notes": ["Our DFT code projects the states on free atoms' orbitals, made orthogonal by Löwdin's method, and our own script averages over energy, so counts and shares are approximate.", "A shell's centre is the mean energy of the middle 80% of its filled states, over all its element's atoms, and its marks are the means around their 10% and 90% points. Its count includes its share of the bonds, so a formally empty shell has one too.", "Energies are from the Fermi level, and states are counted down to −12 eV, or −17 for Te 5s and Te 5p. A shell may have gaps between its marks, so its centre is a mean and needn't be a level. Weight in a distant band can pull a mark far out, and the centre too.", "Densities of states are of both spins, and are converged to about 5%, except beside narrow peaks and in dips. Those at the Fermi level are averaged over about 0.1 eV, so beside a steep edge they take in its tail.", "The rest of the states lies in shells that aren't named, such as most elements' outer s, or in no orbital, as between the atoms. Most metals' empty p shells aren't projected on, so their neighbours' counts and shares take in part of that weight.", "These states are calculated without spin–orbit coupling, which would split Ir 5d and Te 5p."], "structure": {"cell": {"a": 5.256, "b": 4.063, "c": 7.424, "beta": 91.71}, "sites": [["Ag", "1a", 0, 0, 0], ["Ir", "1f", 0, 0.5, 0.5], ["Te", "2m", 0.2794, 0, 0.3806], ["Te", "2n", 0.2357, 0.5, 0.8207]], "relaxed_in": "r²SCAN+rVV10", "starting_structure": "a calculated one from the Alexandria database"}, "values": {"filled_shells": {"Ag 4d": {"electrons_per_atom": 9.7, "centre_eV": -5.15, "lower_mark_eV": -6.0, "upper_mark_eV": -3.8}, "Ir 5d": {"electrons_per_atom": 8.1, "centre_eV": -3.09, "lower_mark_eV": -5.3, "upper_mark_eV": -1.3}, "Te 5s": {"electrons_per_atom": 1.9, "centre_eV": -11.68, "lower_mark_eV": -13.2, "upper_mark_eV": -7.1}, "Te 5p": {"electrons_per_atom": 4.2, "centre_eV": -3.41, "lower_mark_eV": -6.1, "upper_mark_eV": -0.9}}, "states_at_the_fermi_level_per_eV_per_atom": 0.27, "mean_states_per_eV_per_atom_in_ranges_from_the_fermi_level": {"−1.5 to 0 eV": 0.55, "−0.3 to 0 eV": 0.25, "0 to 0.3 eV": 0.35, "0 to 1.5 eV": 0.4}, "shares_at_the_fermi_level_percent": {"Te 5p": 74, "Ir 5d": 13, "Ag 4d": 7, "Te 5s": 3, "the rest": 4}, "states_at_the_fermi_level_per_eV_per_atom_of_its_element": {"Ag 4d": 0.11, "Ir 5d": 0.2, "Te 5s": 0.011, "Te 5p": 0.3}}, "ground_state": {"method": "r²SCAN+rVV10", "program": "our DFT code", "energy_above_hull_meV_per_atom": 29, "magnetic_order": "none"}, "notes_on_the_results": {"notes": ["Within 1.5 eV of the Fermi level the density of states, per eV and atom and averaged over about 0.1 eV, is highest (1.00) at −1.35 eV. Within 1.5 eV of the Fermi level it is lowest (0.24) at −0.05 eV."]}, "run_times": {"this_property": ["Our DFT code, r²SCAN+rVV10 single point with density of states (6 atoms, 315 k-points, 1,872-point k-mesh for the density of states): 26 s on 16 vCPUs (AMD EPYC)."]}}